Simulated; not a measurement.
{"formula": "Rb3KAg2H6", "space_group": "P-3m1", "property": "Bader charges", "method": {"name": "r²SCAN, with Bader's analysis of the density", "program": "our DFT code", "known_error": "In our tests on over 100 crystals, our DFT code's and VASP's mean charges of an element differed by 0.01 e in the median, and by about 0.3 e at most, in perchlorates, where our DFT code's match a calculation with all the electrons."}, "notes": ["A Bader charge is not an oxidation state: in a salt it's usually smaller, and in an alloy it also counts how the atoms share the space.", "Our own script averages the atoms' charges, and gives any maximum of the density on a bond between two like atoms of a non-metal or metalloid to those atoms.", "The remaining notes are on the crystal's structure and ground state.", "The gap in r²SCAN is typically 20 to 30% too narrow, by our tests."], "structure": {"cell": {"a": 6.498, "c": 7.563}, "sites": [["Rb", "1a", 0, 0, 0], ["Rb", "2d", "1/3", "2/3", 0.2824], ["K", "1b", 0, 0, 0.5], ["Ag", "2d", "1/3", "2/3", 0.7386], ["H", "6i", 0.1767, 0.8233, 0.7341]], "relaxed_in": "r²SCAN", "starting_structure": "a calculated one from the Alexandria database"}, "values": {"mean_charges_e": {"Rb": 0.8, "K": 0.79, "Ag": -0.05, "H": -0.52}, "mean_basin_volumes_Å3": {"Rb": 32.2, "K": 22.6, "Ag": 35.4, "H": 14.4}}, "ground_state": {"method": "r²SCAN", "program": "our DFT code", "energy_above_hull_meV_per_atom": 19, "magnetic_order": "none"}, "run_times": {"this_property": ["Our DFT code, r²SCAN single point with Bader charges (12 atoms, 144 k-points): 10 s on 4 vCPUs (Intel Xeon)."]}}